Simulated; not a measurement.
{"material": "amorphous SiO₂/largely crystalline HfO₂ with an oxide layer of 50% B and 50% Sr", "family": "dipole layers between amorphous silica and largely crystalline hafnia", "design": {"dopant": "B", "codopant": "Sr", "share": 50}, "added_cations_1e14_per_cm2": {"B": 3.63, "Sr": 3.63}, "method": "Learned potentials made this structure. NEP89 quenched the two films, and PET-MAD relaxed them, and then, with every mass set to 25 u, melted the middle of the stack at 5000 K, held it at 3200 K for 4.5 ps, cooled it to 1400 K in 9 ps and then to 100 K, and relaxed it. r²SCAN at 500 eV (PAW, Γ point, dipole correction) then relaxed it for up to 12 steps, towards 0.12 eV/Å. Atoms tagged 0 stayed where the potentials put them, and those tagged 2 moved as one body. The undoped stacks' and crystalline oxides' values were calculated beforehand in the DFT code, with the same PAW files. A threshold shift is the vacuum step of a blank, which is the same stack with a layer of HfO₂, less this stack's.", "check_against_measurements": "This method missed its check: for six elements, differences between mean shifts were 0.32 V off, where 0.25 was allowed and predicting no change gives 0.44. That supports a large change's direction, and not its size. The other quantities are unchecked. No measured shift was compared for B. Measured with Sr alone, in other stacks: the most negative of five caps of unknown dose (Kirsch et al., Applied Physics Letters, 2008), whose shifts were 0.25 to 0.6 V in size (Sivasubramani et al., VLSI Symposium 2007).", "limits": "There is no silicon channel, gate metal or fixed charge, and the layer was put at the interface by hand. The potentials have no explicit long-range electrostatics. PET-MAD's energies favour large dipoles more than r²SCAN's do, so it probably exaggerates differences between layers. The slab's free faces can set its gap. The melt's height is fixed by an assumed volume for each oxide, which the added thickness mostly repeats.", "note": "This is one small glass. Its step scatters from glass to glass by 0.6 to 1.2 V, depending on the layer, so only the mean of many is a prediction. A state's shares are as the DFT code divides it among the atoms, and another division would give other shares.", "zero_of_the_shifts": "The blank only adds HfO₂ to HfO₂, which should shift nothing, yet its vacuum step lies 0.26 ± 0.05 V from that of the stack with no layer, for an unknown cause. So the zero of these shifts is unsure by about that much, and those from the blank were mostly more negative than the measured ones.", "threshold_shift_of_all_cells_V": {"mean": -0.779, "standard_error": 0.09, "cells": 127, "mean_from_the_stack_with_no_layer": -0.516}, "r2SCAN": {"vacuum_step_hafnia_less_silica_eV": -1.046, "slab_gap_eV": 4.35, "highest_filled_state_shares": {"Si": 0.0, "O": 0.95, "Hf": 0.05, "Sr": 0.0, "B": 0.0}, "lowest_empty_state_shares": {"Si": 0.0, "O": 0.4, "Hf": 0.6, "Sr": 0.0, "B": 0.0}, "threshold_shift_V": -0.327, "largest_force_left_eV_per_angstrom": 0.119, "dopants": {"B": {"effective_coordination_number": 2.98, "oxygen_bond_angstrom": 1.374, "share_of_its_oxygens_on_Si": 0.17, "share_of_its_oxygens_on_Hf": 0.83}, "Sr": {"effective_coordination_number": 5.73, "oxygen_bond_angstrom": 2.602, "share_of_its_oxygens_on_Si": 0.4, "share_of_its_oxygens_on_Hf": 0.8}}, "Si_O_Si_bridges": 42, "oxygens_on_one_Si": 12, "O_O_bonds": 0}, "structure_from_the_learned_potentials": {"cell_angstrom": [10.5, 10.5, 29.0], "elements": "Si Si Si O Si O Si O O O O Si Si Si Si O O Si O Si Si O O Si O Si O O Si O O Si O Si O Si Si O Si Si Si O O O O O O O O Si O O O O Si O O O O O O O O O O O O O O O O O O Hf Hf O O O O O O O O O Hf O O O O O O O O Hf O O O Hf O Hf O O Hf O Hf Hf Hf O O O Hf O O Hf Hf O O Hf O O Hf Hf O O O Hf Hf O O Hf Hf O Hf O O O O Hf Hf O O Hf O O O O Sr Sr O O O B O Sr O O B B O B O Sr", "tags": "101111000111011101011101101001101000010001110000010101001001000001010111211112112111222122212111221211221122222222112222112121111211212112121221111111111111111111", "positions_angstrom": [[3.815, 8.534, 12.762], [4.583, 10.281, 6.256], [4.529, 6.398, 10.56], [0.624, 0.443, 11.384], [9.137, 7.9, 12.221], [8.422, 3.917, 10.203], [7.96, 3.932, 8.642], [3.571, 0.845, 5.499], [2.392, 4.998, 7.761], [2.372, 1.719, 12.411], [5.776, 7.01, 9.747], [8.068, 5.685, 13.469], [2.43, 1.911, 6.016], [2.221, 0.387, 11.374], [4.503, 3.28, 10.514], [2.955, 0.732, 9.991], [4.439, 0.126, 7.859], [1.86, 3.309, 11.85], [9.932, 1.533, 7.515], [9.176, 3.655, 11.625], [9.864, 10.188, 10.736], [3.046, 7.932, 14.031], [4.771, 2.489, 9.037], [10.308, 0.128, 17.217], [4.944, 4.845, 10.701], [3.667, 1.329, 8.661], [3.133, 6.529, 9.832], [2.744, 3.464, 5.587], [8.448, 7.494, 6.813], [1.491, 3.164, 15.488], [4.356, 7.167, 11.982], [3.612, 7.319, 6.544], [2.335, 4.142, 13.131], [7.721, 10.218, 6.075], [0.664, 5.128, 5.895], [2.115, 6.365, 8.592], [6.062, 6.389, 8.282], [8.296, 2.601, 12.468], [2.249, 4.91, 6.136], [8.604, 1.15, 8.368], [9.87, 1.815, 5.911], [2.843, 3.424, 10.573], [0.135, 9.052, 9.862], [9.111, 7.157, 10.74], [9.361, 3.34, 5.574], [0.924, 1.578, 5.446], [7.606, 2.42, 8.184], [9.434, 7.773, 8.091], [8.337, 8.736, 5.773], [10.082, 7.562, 9.519], [4.711, 6.505, 7.422], [5.226, 2.586, 11.768], [7.852, 10.403, 7.688], [8.9, 9.489, 11.837], [9.651, 4.77, 6.317], [9.295, 4.494, 7.89], [0.69, 6.416, 9.321], [6.132, 10.405, 5.73], [3.072, 6.178, 5.487], [9.196, 5.03, 12.504], [4.128, 8.732, 5.957], [7.008, 7.414, 7.507], [8.808, 6.131, 5.983], [6.715, 4.896, 8.272], [2.352, 7.602, 7.553], [2.854, 9.515, 11.907], [8.712, 0.802, 5.332], [9.819, 9.196, 16.628], [2.51, 1.845, 7.643], [9.011, 0.765, 9.877], [6.688, 4.849, 13.412], [0.29, 3.306, 11.459], [8.593, 1.522, 23.595], [3.517, 6.75, 19.573], [8.049, 0.198, 19.633], [1.998, 8.049, 19.321], [7.234, 8.949, 19.103], [8.563, 3.273, 21.64], [7.193, 2.969, 15.381], [5.709, 9.632, 15.451], [0.908, 8.508, 23.668], [4.55, 4.845, 20.104], [4.796, 3.175, 18.264], [10.176, 4.846, 19.759], [4.718, 5.011, 22.125], [8.597, 8.515, 23.604], [8.56, 10.262, 21.648], [4.854, 7.177, 15.757], [5.837, 3.264, 21.828], [3.347, 1.515, 23.607], [8.566, 6.773, 21.639], [4.379, 8.542, 20.05], [0.593, 6.767, 21.839], [3.112, 3.303, 19.438], [8.917, 6.939, 17.762], [7.917, 3.531, 18.229], [3.349, 8.506, 23.595], [7.307, 6.764, 23.221], [3.387, 1.382, 19.772], [9.973, 5.019, 22.126], [4.464, 6.383, 17.906], [6.315, 0.77, 13.886], [7.302, 3.268, 23.221], [3.314, 6.744, 21.647], [6.321, 3.676, 19.52], [2.935, 9.953, 19.361], [9.973, 8.514, 22.138], [3.308, 10.268, 21.65], [3.308, 3.255, 21.641], [3.347, 5.002, 23.601], [9.974, 1.516, 22.133], [0.906, 1.517, 23.663], [0.904, 5.016, 23.659], [7.305, 10.266, 23.229], [3.524, 8.931, 15.918], [7.08, 5.484, 19.715], [0.585, 3.266, 21.842], [2.058, 10.262, 23.238], [6.158, 8.512, 23.652], [0.586, 10.264, 21.855], [9.877, 2.995, 18.823], [6.509, 2.668, 13.4], [6.152, 5.015, 23.65], [0.969, 10.183, 18.296], [8.594, 5.023, 23.592], [7.969, 4.379, 16.392], [2.858, 2.167, 14.418], [3.227, 0.37, 15.101], [6.701, 1.586, 19.718], [2.057, 6.758, 23.232], [8.087, 7.184, 19.52], [0.834, 5.97, 17.937], [4.716, 1.516, 22.131], [9.804, 8.338, 19.906], [6.154, 1.521, 23.654], [3.897, 9.901, 17.651], [6.385, 5.629, 16.648], [4.725, 8.51, 22.128], [0.363, 7.973, 18.056], [5.832, 10.265, 21.844], [9.733, 1.488, 20.095], [2.057, 3.262, 23.23], [5.839, 6.76, 21.83], [8.722, 5.733, 14.98], [0.374, 1.225, 16.15], [7.826, 7.265, 13.046], [7.687, 8.062, 15.959], [5.484, 1.38, 16.674], [4.581, 3.002, 14.608], [10.41, 7.686, 13.12], [9.904, 3.373, 16.666], [0.859, 5.311, 19.116], [2.064, 5.195, 19.781], [4.426, 5.476, 13.948], [1.841, 8.081, 16.492], [5.148, 9.359, 13.132], [5.232, 6.377, 16.805], [5.727, 10.089, 14.161], [1.333, 3.04, 18.528], [0.425, 2.612, 16.12], [8.972, 0.817, 17.88], [0.882, 6.497, 14.79]]}, "structure_after_r2SCAN": {"cell_angstrom": [10.5, 10.5, 29.0], "elements": "Si Si Si O Si O Si O O O O Si Si Si Si O O Si O Si Si O O Si O Si O O Si O O Si O Si O Si Si O Si Si Si O O O O O O O O Si O O O O Si O O O O O O O O O O O O O O O O O O Hf Hf O O O O O O O O O Hf O O O O O O O O Hf O O O Hf O Hf O O Hf O Hf Hf Hf O O O Hf O O Hf Hf O O Hf O O Hf Hf O O O Hf Hf O O Hf Hf O Hf O O O O Hf Hf O O Hf O O O O Sr Sr O O O B O Sr O O B B O B O Sr", "tags": "101111000111011101011101101001101000010001110000010101001001000001010111211112112111222122212111221211221122222222112222112121111211212112121221111111111111111111", "positions_angstrom": [[3.802, 8.462, 12.721], [4.583, 10.281, 6.256], [4.545, 6.353, 10.547], [0.604, 0.384, 11.401], [9.078, 7.833, 12.171], [8.434, 3.9, 10.197], [7.96, 3.932, 8.642], [3.571, 0.845, 5.499], [2.392, 4.998, 7.761], [2.375, 1.64, 12.426], [5.777, 6.998, 9.744], [8.035, 5.558, 13.44], [2.43, 1.911, 6.016], [2.203, 0.326, 11.358], [4.509, 3.239, 10.533], [2.943, 0.712, 9.983], [4.439, 0.126, 7.859], [1.851, 3.241, 11.899], [9.932, 1.533, 7.515], [9.19, 3.573, 11.606], [9.831, 10.148, 10.746], [3.047, 7.776, 13.959], [4.771, 2.489, 9.037], [10.2, -0.361, 17.123], [4.955, 4.802, 10.688], [3.667, 1.329, 8.661], [3.139, 6.5, 9.823], [2.744, 3.464, 5.587], [8.448, 7.494, 6.813], [1.447, 2.729, 15.526], [4.378, 7.106, 11.963], [3.612, 7.319, 6.544], [2.24, 4.11, 13.185], [7.721, 10.218, 6.075], [0.664, 5.128, 5.895], [2.115, 6.365, 8.592], [6.062, 6.389, 8.282], [8.308, 2.495, 12.412], [2.249, 4.91, 6.136], [8.604, 1.15, 8.368], [9.87, 1.815, 5.911], [2.857, 3.391, 10.642], [0.111, 9.008, 9.884], [9.04, 7.091, 10.687], [9.361, 3.34, 5.574], [0.924, 1.578, 5.446], [7.606, 2.42, 8.184], [9.434, 7.773, 8.091], [8.337, 8.736, 5.773], [10.058, 7.528, 9.522], [4.711, 6.505, 7.422], [5.241, 2.521, 11.76], [7.852, 10.403, 7.688], [8.828, 9.427, 11.797], [9.651, 4.77, 6.317], [9.295, 4.494, 7.89], [0.693, 6.406, 9.322], [6.132, 10.405, 5.73], [3.072, 6.178, 5.487], [9.225, 4.93, 12.521], [4.128, 8.732, 5.957], [7.008, 7.414, 7.507], [8.808, 6.131, 5.983], [6.715, 4.896, 8.272], [2.352, 7.602, 7.553], [2.819, 9.436, 11.868], [8.712, 0.802, 5.332], [9.695, 8.691, 16.567], [2.51, 1.845, 7.643], [9.019, 0.748, 9.871], [6.657, 4.731, 13.294], [0.299, 3.22, 11.441], [8.278, 0.879, 23.505], [3.266, 6.115, 19.457], [7.888, -0.462, 19.496], [1.826, 7.541, 19.274], [7.091, 8.307, 18.765], [8.248, 2.629, 21.551], [7.27, 2.955, 15.293], [5.642, 9.412, 15.408], [0.594, 7.865, 23.578], [4.331, 4.228, 20.004], [4.659, 2.59, 18.174], [9.974, 4.22, 19.643], [4.403, 4.367, 22.035], [8.282, 7.871, 23.514], [8.246, 9.618, 21.559], [4.803, 6.941, 15.823], [5.523, 2.62, 21.738], [3.033, 0.871, 23.517], [8.251, 6.129, 21.549], [4.191, 7.882, 19.95], [0.278, 6.123, 21.749], [2.964, 2.622, 19.368], [8.712, 6.162, 17.63], [7.72, 2.955, 18.113], [3.034, 7.862, 23.505], [6.992, 6.12, 23.131], [3.572, 0.788, 19.896], [9.658, 4.375, 22.036], [4.139, 5.761, 17.741], [6.357, 0.636, 13.974], [6.987, 2.624, 23.131], [2.999, 6.1, 21.557], [6.146, 3.062, 19.471], [2.838, 9.396, 19.346], [9.658, 7.87, 22.048], [2.993, 9.624, 21.56], [2.994, 2.611, 21.551], [3.032, 4.358, 23.511], [9.659, 0.872, 22.043], [0.592, 0.873, 23.573], [0.589, 4.373, 23.569], [6.99, 9.622, 23.139], [3.44, 8.643, 15.894], [6.874, 4.888, 19.606], [0.271, 2.622, 21.752], [1.743, 9.618, 23.148], [5.843, 7.868, 23.563], [0.272, 9.62, 21.765], [9.683, 2.342, 18.759], [6.548, 2.546, 13.393], [5.837, 4.371, 23.56], [0.833, 9.673, 18.228], [8.279, 4.379, 23.502], [8.018, 4.268, 16.521], [2.893, 1.892, 14.456], [3.173, 0.089, 15.064], [6.608, 0.959, 19.527], [1.742, 6.114, 23.142], [7.897, 6.565, 19.374], [0.704, 5.498, 17.97], [4.402, 0.872, 22.041], [9.562, 7.748, 19.781], [5.84, 0.877, 23.564], [3.79, 9.441, 17.665], [6.258, 5.311, 16.656], [4.41, 7.866, 22.038], [0.291, 7.48, 17.948], [5.518, 9.621, 21.754], [9.487, 0.822, 20.02], [1.742, 2.618, 23.14], [5.524, 6.117, 21.74], [8.64, 5.573, 14.961], [0.247, 0.778, 16.096], [7.822, 7.148, 13.028], [7.421, 7.746, 16.058], [5.941, 1.2, 16.583], [4.59, 2.808, 14.558], [10.422, 7.653, 12.966], [9.861, 2.954, 16.693], [0.663, 4.743, 19.089], [1.865, 4.499, 19.703], [4.399, 5.303, 13.897], [1.764, 7.651, 16.402], [5.102, 9.343, 13.071], [5.067, 5.983, 16.786], [5.702, 9.96, 14.156], [1.17, 2.179, 18.588], [0.359, 2.173, 16.125], [8.823, 0.302, 17.752], [0.843, 6.238, 14.461]]}, "run_times": ["melt and quench of 2 cells with the learned potential PET-MAD, 64 runs (162 atoms): 2,868 to 6,389 s each on 4 vCPUs (AMD EPYC).", "r²SCAN relaxation, 128 runs (162 atoms): 114 to 1,656 s each on 16 vCPUs (AMD EPYC, Intel Xeon).", "HSE06 single point, 4 runs (162 atoms): 556 to 766 s each on 16 vCPUs (AMD EPYC, Intel Xeon)."]}